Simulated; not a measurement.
{"formula": "Sr3ZnON2", "space_group": "P4/mmm", "property": "elastic stiffness", "method": {"name": "r²SCAN, from the stresses under strains of about 1% with the atoms relaxed, at 0 K", "program": "dft", "known_error": "In our tests of r²SCAN on semiconductors and insulators without moments, the bulk modulus was typically 6% from the measured one (167 crystals), and the shear modulus 4%, mostly too high (57)."}, "notes": ["The constants are the independent ones, in Voigt's notation, with x along a and y in the plane of a and b.", "The first three moduli are a polycrystal's, as Hill's means of Reuss's and Voigt's bounds, and they give the sound speeds and the Debye temperature. The hydrostatic bulk modulus is a single crystal's, in the limit of zero pressure. The minimum conductivity is Cahill's estimate of what vibrations alone would carry in the same solid fully disordered, at high temperature, and isn't the crystal's.", "An elastically stable crystal can still have unstable vibrations.", "The remaining notes are on the crystal's structure and ground state.", "The gap in r²SCAN is typically 20 to 30% too narrow, by our tests."], "values": {"bulk_modulus_GPa": 78.4, "shear_modulus_GPa": 43.9, "young_modulus_GPa": 111, "poisson_ratio": 0.26, "elastically_stable": true, "elastic_constants_GPa": {"C11": 137, "C12": 38.5, "C13": 43.0, "C33": 191, "C44": 31.0, "C66": 53.9}, "density_g_per_cm3": 4.8, "hydrostatic_bulk_modulus_GPa": 77.4, "bulk_modulus_bounds_GPa": [77.4, 79.4], "shear_modulus_bounds_GPa": [41.9, 45.9], "universal_anisotropy_index": 0.51, "bulk_over_shear_modulus": 1.79, "young_moduli_along_x_y_z_GPa": [121, 121, 170], "linear_compressibilities_along_x_y_z_per_TPa": [4.96, 4.96, 2.99], "longitudinal_sound_speed_km_per_s": 5.34, "transverse_sound_speed_km_per_s": 3.02, "mean_sound_speed_km_per_s": 3.36, "debye_temperature_K": 379, "minimum_lattice_thermal_conductivity_W_per_m_K": 0.91}, "structure": {"cell": {"a": 3.802, "c": 8.908}, "sites": [["Sr", "1a", 0, 0, 0], ["Sr", "2h", 0.5, 0.5, 0.2751], ["Zn", "1b", 0, 0, 0.5], ["O", "1c", 0.5, 0.5, 0], ["N", "2g", 0, 0, 0.2952]], "relaxed_in": "r²SCAN", "starting_structure": "a calculated one, made by putting other elements into a structure from the Materials Project or the Crystallography Open Database and relaxing it with the learned potential PET-OMat"}, "ground_state": {"method": "r²SCAN", "program": "dft", "energy_above_hull_meV_per_atom": 10, "magnetic_order": "none"}, "run_times": {"this_property": ["r²SCAN relaxation in a fixed cell for the elastic constants, 5 runs (7 atoms, 144 k-points): from 10 s (1 step) to 20 s (4 steps) on 4 vCPUs (AMD EPYC), summing to 83 s."]}}